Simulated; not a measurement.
{"formula": "ScSe2", "space_group": "C2/m", "property": "point defect", "of": {"defect": "Se vacancy", "site": ["Se", "4i", 0.459, 0, 0.7884]}, "method": {"name": "DD-RSH-CAM supercell at one k-point, with the atoms held where r²SCAN left them after a search in PBEsol, and corrected for its size", "program": "VASP 6.6.1, with our DFT code for the band gap and the permittivities, and pydefect 0.10.1 for the correction", "known_error": "Seven anion vacancies' levels were 0.2 eV from measured ones on average."}, "notes": ["Only the nearest neighbours are listed, so longer bonds may be left out."], "caution": "The crystal's structure or ground state is in some doubt; see the notes after the results.", "structure": {"cell": {"a": 14.258, "b": 3.891, "c": 5.368, "beta": 99.61}, "sites": [["Sc", "4i", 0.1761, 0, 0.2168], ["Se", "4i", 0.1872, 0, 0.7228], ["Se", "4i", 0.459, 0, 0.7884]], "relaxed_in": "r²SCAN", "starting_structure": "a calculated one from the Alexandria database"}, "values": {"host_band_gap_eV": 1.08, "stable_charges": [0], "transition_levels": []}, "ground_state": {"method": "r²SCAN", "program": "our DFT code", "energy_above_hull_meV_per_atom": 58, "magnetic_order": "none"}, "notes_on_the_results": {"notes": ["Charges from +2 to −2 were calculated, in a supercell of 48 atoms whose images lie 9.5 Å apart. There, at one mean-value k-point, away from Γ, VASP relaxed 15 defect structures with PBEsol, and then, with r²SCAN, the best at each charge that the defect held. A relaxation stops, often at its first step in the second functional, once it is predicted to gain under 4 meV more in the first or 8 meV in the second, and that gain is counted. One that runs out of steps may have up to 50 meV left. The size correction (after Kumagai and Oba) uses a static permittivity of 12 to 24 by axis. Of two sites it is on the one that is lowest at a charge of 0, by 1.99 eV in PBEsol. Its other charges were started only there, and on another site its levels may differ.", "VASP then ran DD-RSH-CAM on one of the defect's structures and on the perfect cell, with the atoms held. Those are the states that were stable in r²SCAN or might become so, and the hybrid hasn't tested any other charge. The valence-band top is the perfect cell's highest level, moved by r²SCAN's step from its k-point to the true top, and the gap of 1.1 eV is DD-RSH-CAM's by our DFT code. DD-RSH-CAM's share of exact exchange falls from 100% at short range to 11% at long range, which is the inverse of the crystal's electronic permittivity, and is half way between at 0.4 Å.", "The defect is neutral at every Fermi level, with no level found in the gap. No positive state was found to be stable in the gap. No negative state was found to be stable in the gap.", "Counting from the valence-band top, the study from r²SCAN's energies, in HSE06's gap of 0.9 eV, has no level in the gap.", "At a charge of 0, one Se atom nearby moves 1.2 Å, to lie between two empty sites, and then has 4 Sc at 2.88 to 2.95 Å.", "The remaining notes are on the crystal's structure and ground state.", "In r²SCAN, a gap as narrow as this crystal's is often half the real one, or less."]}, "run_times": {"this_property": ["Our DFT code, r²SCAN DFPT permittivity and Born charges with their ground state (6 atoms, 162 k-points, further k-points of its own for the field's response): 27 s on 16 vCPUs (AMD EPYC).", "Our DFT code, RPA@r²SCAN dielectric matrix at one q-point with its ground state (6 atoms, 6 k-points, 1,318 empty bands, 150 eV screening cutoff): 20 s on 16 vCPUs (Intel Xeon).", "Our DFT code, DD-RSH-CAM single point (6 atoms, 135 k-points): 61 s on 16 vCPUs (AMD EPYC).", "Our DFT code, DD-RSH-CAM's screened stand-in single point with band energies (6 atoms, 135 k-points, bands at 6 k-points): 2.5 min on 16 vCPUs (AMD EPYC).", "Our DFT code, r²SCAN single point (6 atoms, 72 k-points): 6 s on 4 vCPUs (AMD EPYC).", "Our DFT code, HSE06 single point with band energies (6 atoms, 135 k-points, bands at 6 k-points): 2.0 min on 16 vCPUs (AMD EPYC).", "Our DFT code, r²SCAN single point with band energies (6 atoms, 144 k-points, bands at 4 k-points): 7 s on 4 vCPUs (AMD EPYC).", "Our DFT code, r²SCAN DFPT Γ-point phonons, permittivity and Born charges with their ground state (6 atoms, 162 k-points, further k-points of its own for the field's response): 33 s on 16 vCPUs (AMD EPYC).", "pydefect, finite-size charge corrections, 12 runs: 2 to 3 s each on 4 vCPUs, summing to 28 s.", "Its runs, timed or not, include those on the perfect crystal, and the semilocal search for the defect's structures."]}}